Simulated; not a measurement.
{"formula": "CsZnAuS2", "space_group": "Cmme", "property": "Bader charges", "method": {"name": "r²SCAN+rVV10, with Bader's analysis of the density", "program": "our DFT code", "known_error": "In our tests on over 100 crystals, our DFT code's and VASP's mean charges of an element differed by 0.01 e in the median, and by about 0.3 e at most, in perchlorates, where our DFT code's match a calculation with all the electrons."}, "notes": ["A Bader charge is not an oxidation state: in a salt it's usually smaller, and in an alloy it also counts how the atoms share the space.", "Our own script averages the atoms' charges, and gives any maximum of the density on a bond between two like atoms of a non-metal or metalloid to those atoms.", "The values leave out spin–orbit coupling.", "The remaining notes are on the crystal's structure and ground state.", "The gap in r²SCAN+rVV10 is typically 20 to 30% too narrow, by our tests.", "With spin–orbit coupling a gap in r²SCAN+rVV10 is usually too narrow, so it needn't be nearer the real one than the gap without."], "values": {"mean_charges_e": {"Cs": 0.83, "Zn": 0.92, "Au": 0.04, "S": -0.89}, "mean_basin_volumes_Å3": {"Cs": 35.8, "Zn": 12.7, "Au": 24.9, "S": 27.3}}, "structure": {"cell": {"a": 6.083, "b": 13.273, "c": 6.344}, "sites": [["Cs", "4g", 0, 0.25, 0.2669], ["Zn", "4a", 0.25, 0, 0], ["Au", "4d", 0, 0, 0.5], ["S", "8m", 0, 0.0992, 0.8027]], "relaxed_in": "r²SCAN+rVV10", "starting_structure": "a calculated one, made by putting other elements into a structure from the Materials Project or the Crystallography Open Database and relaxing it with the learned potential PET-OMat"}, "ground_state": {"method": "r²SCAN+rVV10", "program": "our DFT code", "energy_above_hull_meV_per_atom": 0, "magnetic_order": "none"}, "run_times": {"this_property": ["Our DFT code, r²SCAN+rVV10 single point with Bader charges (10 atoms, 144 k-points): 31 s on 4 vCPUs (Intel Xeon)."]}}